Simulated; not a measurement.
{"formula": "HfP2S8", "space_group": "C2/m", "property": "orbital make-up of the electronic states", "method": {"name": "r²SCAN+rVV10, with Löwdin's projections of the states", "program": "our DFT code", "known_error": "In our tests on 61 crystals, our DFT code and VASP agreed within 0.05 eV on a centre and 1 point on a share nine times in ten, but another choice of orbitals often changes a share by 10 to 60% of itself, and typically moves a centre by 0.1 eV, or by 0.3 for an early metal's d and 0.7 for a metal's p."}, "notes": ["Our DFT code projects the states on free atoms' orbitals, made orthogonal by Löwdin's method, and our own script averages over energy, so counts and shares are approximate.", "A shell's centre is the mean energy of the middle 80% of its filled states, over all its element's atoms, and its marks are the means around their 10% and 90% points. Its count includes its share of the bonds, so a formally empty shell has one too.", "Energies are from the valence-band top, and states are counted down to −17 eV. A shell may have gaps between its marks, so its centre is a mean and needn't be a level. Weight in a distant band can pull a mark far out, and the centre too.", "The shares of the highest filled and the lowest empty state are means over any states that are degenerate with them. Those within 0.3 eV can differ, since a flatter band nearby can outweigh that state.", "The rest of the states lies in shells that aren't named, such as most elements' outer s, or in no orbital, as between the atoms. Most metals' empty p shells aren't projected on, so their neighbours' counts and shares take in part of that weight.", "These states are calculated without spin–orbit coupling, which would split Hf 5d."], "caution": "The crystal's structure or ground state is in some doubt; see the notes after the results.", "values": {"filled_shells": {"Hf 5d": {"electrons_per_atom": 2.5, "centre_eV": null, "lower_mark_eV": null, "upper_mark_eV": -1.7}, "P 3p": {"electrons_per_atom": 2.8, "centre_eV": null, "lower_mark_eV": null, "upper_mark_eV": -4.5}, "S 3p": {"electrons_per_atom": 4.4, "centre_eV": -3.1, "lower_mark_eV": -6.8, "upper_mark_eV": -0.9}}, "shares_within_0.3_eV_of_the_valence_band_top_percent": {"S 3p": 96, "Hf 5d": 2, "P 3p": 1, "the rest": 2}, "shares_within_0.3_eV_of_the_conduction_band_bottom_percent": {"Hf 5d": 49, "S 3p": 26, "P 3p": 1, "the rest": 23}, "shares_of_the_highest_filled_state_percent": {"S 3p": 98, "the rest": 1}, "shares_of_the_lowest_empty_state_percent": {"Hf 5d": 48, "S 3p": 27, "P 3p": 1, "the rest": 24}}, "structure": {"cell": {"a": 9.257, "b": 10.051, "c": 5.706, "beta": 94.97}, "sites": [["Hf", "2a", 0, 0, 0], ["P", "4i", 0.2213, 0, 0.436], ["S", "4i", 0.2383, 0, 0.7901], ["S", "4i", 0.439, 0, 0.3355], ["S", "8j", 0.1253, 0.1649, 0.2822]], "relaxed_in": "r²SCAN+rVV10", "starting_structure": "a calculated one from the Alexandria database"}, "ground_state": {"method": "r²SCAN+rVV10", "program": "our DFT code", "energy_above_hull_meV_per_atom": 89, "magnetic_order": "none"}, "notes_on_the_results": {"notes": ["Part of Hf 5d lies far down, among the s bands, which pull its lower mark down to −12.2 eV, and can pull its centre too, which comes out at −4.26 eV, so neither is given as a value.", "Part of P 3p lies far down, among the s bands, which pull its lower mark down to −13.7 eV, and can pull its centre too, which comes out at −8.19 eV, so neither is given as a value.", "The remaining notes are on the crystal's structure and ground state.", "Another structure of this formula, one built by analogy with a form of NbP₂S₈, in space group P-4n2, lies 86 meV per atom below the crystal.", "At its size, the gap in r²SCAN+rVV10 is typically 20 to 40% too narrow, by our tests, and can be under half the real one."]}, "run_times": {"this_property": ["Our DFT code, r²SCAN+rVV10 single point with density of states (11 atoms, 80 k-points, 640-point k-mesh for the density of states): 19 s on 16 vCPUs (AMD EPYC)."]}}